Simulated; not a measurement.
{"film": "Ru", "face": "Ru(10-11)", "precursor": "Ru(acac)2(CO)2", "co_reactants": ["O3", "H2"], "abbreviations": {"Hacac": "acetylacetone (enol), C5H8O2", "acac": "acetylacetonate, C5H7O2"}, "about": "A calculated cycle of thermal atomic layer deposition (ALD), in growth on one face of the film itself, so it says nothing of nucleation on another material. Its values are calculated, and use a measurement only where they say so. The precursor and the process may never have been tried, and volatility wasn't calculated. * marks an adsorbed species, (g) a gas and (s) a solid. Formulas show which atoms are joined, and no multiple bonds.", "caveat": "In rev-vdW-DF2's tests of this slab with Cl, CO and an adatom, a finer k-mesh than the energies' moved an energy of adsorption by up to 0.02 eV (1.0%), a wider cell (where the site was the same) by 0.008 eV (0.4%), and more held layers by 0.09 eV (4.8%), where the percentages are of those energies' mean size.", "series": ["Thermal ALD on Ru(10-11) with O3 and then H2, in which the metal's precursor changes", "Thermal ALD on Ru(10-11) from Ru(acac)2(CO)2, in which the co-reactant changes", "Thermal ALD from Ru(acac)2(CO)2 and O3 and then H2, in which the film or its face changes"], "conditions": "Ru(acac)2(CO)2 at 10 Pa for 2 s, then O3 at 100 Pa for 10 s, then H2 at 100 Pa for 10 s, each followed by 5 s in vacuum.", "method": {"slab": "The slab was cut from the crystal at rev-vdW-DF2's lattice (a = 2.711, c = 4.276 Å), and is 6.5 Å thick, with its lowest 50% of atoms held. In rev-vdW-DF2 its surface energy is 10% above that of the lowest face that was tried, (0001).", "dft": "Plane-wave PAW DFT in our DFT code. Each adsorbed fragment and each step was calculated alone on a slab about 11 to 14 Å wide. Learned potentials proposed poses and paths, and rev-vdW-DF2 gave the structures and the adsorbates' harmonic vibrations. r²SCAN+rVV10, optB88-vdW and RPBE are single points on those. optB88-vdW is close kin to rev-vdW-DF2, so their agreement shows little. RPBE has no dispersion, and can leave a molecule unbound on those structures, which acts as a false barrier to its landing, so its kinetics means little for bulky precursors.", "network": "The steps were listed by rule: the loss of each ligand, the scissions of small fragments, chosen transfers of H and of ligands, and the ways to volatile products. A step outside that list may be faster. A metal complex or silane that any of our cycles doses is taken only in the pose in which it lands, even where a step makes it on the face. Some have a form that is lower by 0.2 to about 2 eV, so such a step can be far too slow. A larger ligand breaks down only by the one or two routes that a rough search with the learned potential PET-MAD found easiest, and takes H in one order. That choice matters: for one Ru precursor, adding other cycles' carbon fragments cut the growth 7 to 600 times, and the precursor's own deposition thousands of times.", "rates": "Harmonic transition-state theory, on the adsorbates' own modes less a saddle's lowest, with those under 50 cm⁻¹ raised to that, and ideal gases with their full entropy. There's no tunnelling, and equivalent paths count once. Diffusion and a molecule's landing in its adsorbed state are assumed to have no barrier. An atom joins or leaves a solid, with no barrier, as a bare adatom. On a flat face a lone one usually lies well above the solid, so the last ligand may leave more easily at a real step or island. A metal atom can also do so with one of the face's O, as at a kink, and in a further run with one halogen. Either can give etching, which may or may not be real. Where DFT's layers of a compound film's own elements, or of Al or Zn, gather into islands, atoms also pass straight between those and the solids, which can speed etching as well as growth, though a step's values are a lone adatom's. Other atoms first have to leave theirs.", "simulation": "Our own mean-field rate equations, with 15 sites a nm² and nothing fitted to measurements, ran from the clean face for up to 100 cycles. Residues can go on building up for thousands, so even a growth that isn't marked as still changing may later fall, or stop. By-products never return, one with a metal, Si or B but no C or H leaves no faster than its vapour pressure in that functional allows (where it isn't also a reactant, and the calculated solids and 100 Pa of O2 can make it up; RPBE's is often many powers of ten above the others', and can give false etching), and the face keeps its structure. In a cycle, residues stay on top and block the face, and a solid that their chemical potentials favour is only noted. The precursor was also run by itself, on the steps that all its cycles on this face share, and once more with its metal's carbides, nitrides, oxides and phosphides free to grow and one atomic layer of the film within reach. Any carbon of its own can also become graphite, with no barrier, in a third such run, and in no other. In those three its own O, and its N except on a nitride, are crowded as its other fragments are. No other solid has a surface of its own, so the model can miss the growth of an oxide that ends a real window. The cycles ended sooner only where they repeated exactly, or were very slow to integrate. Any others are marked as still changing if their deposit varied by over 5% plus 0.005 atoms a nm² in the last 30, unless they swing. A swing's mean can depend on the time steps. Bare foreign adatoms that are under 1e-20 a site name no solid, unless the face also holds islands of them, or bare carbon chains.", "crowding": "A fragment's binding weakens as in DFT's layers of it, or of one with the same two or more atoms other than H, and steeply beyond the densest, which a small cell can make too sharp for a large ligand. Any other, and NH3, is raised by the layer's spreading pressure times its van der Waals footprint, and if it's volatile by at most its binding. Any attraction in DFT's layers is left out, unless single atoms gather into islands. A gas with a calculated vapour pressure counts as volatile above 1e-4 Pa, a sharp switch that can itself start or stop the growth. Only this cycle's own layers lend their curves, so another cycle on this face may crowd the same fragment differently. A molecule that may lie on top of the layer takes almost no room, so one that evaporates slowly can pile up past a layer. A metal complex's saddle is raised as its reactants are, and any other by the mean of its two sides. There are no hydrogen bonds between unlike species, so NH3 and H2O are hindered too much. In 5678 of our rev-vdW-DF2 calculations of a fragment or a saddle in a layer of another, made after this rule was chosen, the mean rise was 0.52 eV, and 0.80 eV by this rule, whose mean error was 0.50 eV (77% of the rises' mean size). 40% of those layers were of O, CO, Cl or F, and 75% on pure metals. A full layer can jam, since a step's products need their whole size in it, which can give a false lack of growth. Growth can be very sensitive to those sizes: making one residue 7% smaller cut one cycle's a hundredfold, and giving fragments that differ only in H their own sizes, in place of one, moved some onsets by over 200 K, in several functionals alike. The model also assumes that H crowds only H, that bare metal atoms crowd only each other, that a co-reactant's own O, N, halogen, Si, B, Al or Zn species crowd only each other (but for O beside a halide or oxide precursor), and that all the rest crowd each other. In DFT's layers those groups do crowd each other. The assumption stands in for a real layer's defects and for reactions on top of it, so the groups' amounts can add up to more than a real face holds. One further run has a single group. Where a layer was calculated in two cells, and its lone fragment binds more strongly in the wider one than in the narrower, that gain is left out, as is any smaller repulsion. Here an adsorbed metal atom with two or more O and nothing else is crowded as those O are, since by its footprint it would take the place of a layer of O. DFT's few cells of such oxides among O crowd them less than that, so their escape may be underestimated."}, "checks_against_measurements": ["This model missed our pass mark against published processes (70% of each outcome right, and temperatures within 50 K, better than guessing their median and 75% in order). So did an earlier version, whose cases guided its changes. It ran at its own doses, on flat faces, and is fitted to no case, but wasn't built blind to any. Growth counted, self-limited or not, at any temperature that the paper tried, unless one foreign solid stayed favoured. The figures are rev-vdW-DF2's. Its new cases are too few for a pass. Of 6 processes that grew the metal, it grew it in 3, but all of those are just old cases with one more dose. In 6 that grew an oxide or a nitride, it grew no metal, but nothing else either. For 7 precursors, its temperatures of decomposition were a mean 219 K from the published ones (42% of the absolute temperature; +162 K with its sign), or 120 K (23%; +40 K) if their carbon can become graphite, against 85 K for guessing their median. Many of the published ones are only upper bounds, and one is disputed. On the old cases, which are no test of the changes, it grew the metal in 19 of the 24 that did (RPBE in 4, and rev-vdW-DF2 in 2 if every adsorbate crowds every other), and wrongly in 3 of the 11 that didn't. It was off by 78 K (16%; +58 K) in 18 lowest reported temperatures of growth, against 47 K for guessing, and by 267 K (50%; +255 K) in 8 of decomposition, or 126 K (24%; +37 K) with graphite, against 86 K. Temperatures outside 50 to 650 °C count as those ends, and without graphite 9 of the 15 precursors didn't decompose below 650 °C. Most of the processes that grew the metal burn the ligands of Ru, Rh or Ir, and none confirms the model's growth from a chloride, or of a silicide or an aluminide.", "The model also missed our pass mark on published processes for Co, Cu, Ni, Pt, W and four nitrides, with no silicide or aluminide among them. They were listed beforehand, but the model was then changed after runs on closely related cycles, and a few weren't calculated. In rev-vdW-DF2 it grew the metal in 13 of 15 that did (7 if every adsorbate crowds every other, and 4 in RPBE), though two of those were only a Cu precursor's own decomposition. The count stayed at 13 until more of nitrogen's steps were added, which made it 14, but that came after these results had been seen, so the gain is no test. It grew the metal in just 2 of 12 more that had been set aside as poorer tests. It grew a conducting nitride in 2 of 10 that did, and only from 450 °C. Of 28 that gave an oxide, another nitride or nothing, it wrongly grew the conductor in 11 (4 with that crowding), and nothing in 14. With O₂ or O₃ as the only co-reactant, all 12 processes of Co, Cu, Ni and W really gave oxides, but it gave the metal in 7. It was off by a mean 122 K (23% of the absolute temperature; +89 K with its sign) in 11 lowest reported temperatures of growth, most of all on the nitrides, against 79 K for guessing their median. In 11 temperatures of decomposition, many only bounds and none on Cu or Ni, it was off by 264 K (51%; +264 K), or 135 K (26%; +84 K) with graphite, against 66 K. Those figures count as 650 °C the 2 that didn't grow below that, and the 7 that didn't decompose (1 with graphite).", "Against the tabulated enthalpies of 26 whole reactions of 12 precursors (halides, carbonyls and RuO₄), for each molecule of precursor, the mean absolute error was 1.57 eV (47% of the mean size) in rev-vdW-DF2, 1.59 (47%) in r²SCAN+rVV10, 1.94 (57%) in optB88-vdW and 1.76 (52%) in RPBE. Every one was too far uphill in every method, so the methods' spread doesn't show this error. VASP repeated three of them in all but RPBE, and was a further 0.05 to 0.36 eV uphill (2% to 13% of the error). In rev-vdW-DF2, 93 differences between them of over 0.3 eV (5.1 on average) were 15% off, and 95% had the right sign. So rev-vdW-DF2 missed our pass mark (0.5 eV and 15%). For 3 that burn two precursors' ligands, the mean absolute error was 5.53 eV (8.9% of the mean size) in rev-vdW-DF2, 4.46 (7.1%) in r²SCAN+rVV10, 5.67 (9.1%) in optB88-vdW and 4.88 (7.8%) in RPBE. So rev-vdW-DF2 missed our pass mark (the same).", "Against 15 barriers of small molecules on Ru, Rh, Ir and NiAl, derived from measurements (three are those of functionals that match molecular beams, one of them RPBE), the mean absolute error was 0.41 eV (46% of the mean size) in rev-vdW-DF2, 0.50 (55%) in r²SCAN+rVV10, 0.35 (39%) in optB88-vdW and 0.16 (18%) in RPBE. On average rev-vdW-DF2 put the 7 from the gas 0.56 eV (77%) too low, the 5 splittings on the surface 0.29 eV (31%) too low and the 3 recombinations 0.28 eV (22%) too high. In rev-vdW-DF2, 29 differences between them of over 0.2 eV (0.87 on average) were 58% off, and 86% had the right sign. So rev-vdW-DF2 missed our pass mark (0.2 eV and 25%, with differences under 50% off and 85% right in sign). RPBE met it. Trends between faces are barely tested. No measured case had a halogen, a precursor or a large ligand, or was on Mo or a silicide.", "Against 9 binding energies of H, O and small molecules on Ru, Rh and Ir, derived from measurements, the mean absolute error was 0.33 eV (29% of the mean size) in rev-vdW-DF2, 0.49 (43%) in r²SCAN+rVV10, 0.33 (29%) in optB88-vdW and 0.29 (25%) in RPBE. In rev-vdW-DF2, all of them were too strong. RPBE's error is mostly that of NH₃ and two alkanes, which it binds too weakly or not at all. In rev-vdW-DF2, 7 differences between them of over 0.2 eV (0.61 on average) were 25% off, and 100% had the right sign. So rev-vdW-DF2 missed our pass mark (0.2 eV and 25%, with differences under 50% off and 85% right in sign). Trends between faces are barely tested. No measured case had a halogen, a precursor or a large ligand, or was on Mo or a compound."], "this_network": {"fragments": 90, "steps": {"with a saddle": 152, "with no saddle on their lowest proposed path": 4, "with an estimated top": 6}, "layers": 11}, "how_steps_are_given": "Each functional's list is the reaction energy and the barrier (electronic, in eV), and log10 of the rate constant per second at 200, 300 and 400 °C. All are for the bare face, and count from reactants that lie apart, so crowding changes them. A rate is the constant times each reactant's coverage, and a landing's is for one site at its dose's pressure. The bonds and the prefactor are rev-vdW-DF2's, and the prefactor goes with the electronic barrier at 300 °C. The lists of fastest steps rank only scissions, chosen transfers and desorption, and not additions or most other reverse steps, which may be faster.", "cycle": {"simulation": "rev-vdW-DF2's at 225 °C", "outcome": "self-limited growth", "its last cycle's balance for each Ru atom, to two figures, without traces but with side reactions, which an endless supply of gas can make huge": "Ru(acac)2(CO)2(g) + 1e+07 O3(g) → Ru(s) + 11 CO2(g) + 1.3 CO(g) + 0.64 H2(g) + 1.5e+07 O2(g) + 6.4 H2O(g)", "route": "One closed route along that cycle's net flows, for one unit of Ru. Others run beside it, so its net reaction needn't be the balance. On balance this route takes up no H2.", "net": {"reaction": "Ru(acac)2(CO)2(g) + 25/3 O3(g) → Ru(s) + 12 CO2(g) + 7 H2O(g)", "electronic energy, and free energy at 200, 300 and 400 °C with each gas at 1 bar, in eV": {"rev-vdW-DF2": [-62.18, -68.28, -69.59, -70.88], "r²SCAN+rVV10": [-65.45, -71.54, -72.86, -74.15], "optB88-vdW": [-62.31, -68.41, -69.72, -71.01], "RPBE": [-63.59, -69.69, -71.0, -72.29]}, "agreement": "The functionals agree on the sign at 300 °C, where they differ by up to 3.27 eV, or 5% of its mean size.", "by_other_methods": {"about": "Enthalpy at 298 K, partly from measurement. The gases and the solid's free atoms are in each method, in Gaussians, with rev-vdW-DF2's vibrations. The atoms condense by their elements' measured enthalpies of sublimation (CRC Handbook, 2000), and a compound forms from its elements in rev-vdW-DF2. It has no spin–orbit coupling, whose lowering of a heavy atom would put deposition further downhill. No rate or simulation uses it. Against the tabulated enthalpies of 12 reductions of gaseous halides and oxides by H₂, the mean absolute error was 0.46 eV (20% of the mean size) in ωB97M-V, 0.55 (23%) in ωB97M(2) and 0.35 (15%) in CCSD(T). So ωB97M-V missed our pass mark (0.5 eV and 15%). On the 26 reactions by which the slabs' methods were checked, the mean absolute error was 0.72 eV (21% of the mean size) in ωB97M-V, 0.85 (25%) in ωB97M(2) and 0.32 (9.4%) in CCSD(T). On the 3 that burn ligands, the mean absolute error was 1.68 eV (2.7% of the mean size) in ωB97M-V, 1.68 (2.7%) in ωB97M(2) and 0.32 (2.1%) in CCSD(T) (on the 1 that gave a value). No scored case had Rh or Ir.", "enthalpy_at_25_°C_eV": {"CCSD(T)": -67.87, "ωB97M-V": -69.84, "ωB97M(2)": -69.23}}}, "doses": [{"dose": "Ru(acac)2(CO)2", "sum": "Ru(acac)2(CO)2(g) → Ru(s) + 6 CCO* + 7 H2(g)", "steps": [{"step": "Ru(acac)2(CO)2(g) → Ru(acac)2(CO)2*", "rev-vdW-DF2": [-4.57, 0.0, 3.6, 3.6, 3.6], "r²SCAN+rVV10": [-5.49, 0.0, 3.6, 3.6, 3.6], "optB88-vdW": [-4.29, 0.0, 3.6, 3.6, 3.6], "RPBE": [-0.22, 0.0, -1.7, -2.4, -2.8]}, {"step": "Ru(acac)2(CO)2* → Ru(CH3C(O)CHC(CH2)O)(acac)(CO)2* + H*", "rev-vdW-DF2": [-0.89, 0.1, 12.3, 12.3, 12.4], "r²SCAN+rVV10": [-0.92, 0.11, 12.1, 12.2, 12.3], "optB88-vdW": [-0.88, 0.13, 11.9, 12.0, 12.1], "RPBE": [-1.42, 0.16, 11.6, 11.8, 11.9], "bonds_at_the_saddle": "C–H 1.45 Å", "log10_prefactor": 13.2}, {"step": "Ru(CH3C(O)CHC(CH2)O)(acac)(CO)2* → Ru(acac)(CO)2* + CH3C(O)CHC(CH2)O*", "rev-vdW-DF2": [-0.96, 0.51, 6.6, 7.5, 8.1], "r²SCAN+rVV10": [-0.94, 0.49, 6.8, 7.6, 8.2], "optB88-vdW": [-0.89, 0.54, 6.2, 7.1, 7.8], "RPBE": [-0.71, 1.13, 0.0, 2.0, 3.4], "bonds_at_the_saddle": "Ru–O 2.64 Å", "log10_prefactor": 11.9}, {"step": "Ru(acac)(CO)2* → Ru(acac)(CO)* + CO*", "note": "Its top isn't a converged saddle, but is held where a learned potential's was.", "rev-vdW-DF2": [-0.48, 0.05, 12.3, 12.4, 12.5], "r²SCAN+rVV10": [-0.54, 0.05, 12.3, 12.4, 12.4], "optB88-vdW": [-0.27, 0.06, 12.1, 12.3, 12.3], "RPBE": [-0.16, 0.03, 12.5, 12.6, 12.6], "log10_prefactor": 12.8}, {"step": "Ru(acac)(CO)* → Ru(acac)* + CO*", "rev-vdW-DF2": [0.08, 0.5, 7.9, 8.8, 9.5], "r²SCAN+rVV10": [0.18, 0.57, 7.1, 8.2, 8.9], "optB88-vdW": [0.0, 0.46, 8.3, 9.1, 9.7], "RPBE": [-0.01, 0.43, 8.6, 9.4, 10.0], "bonds_at_the_saddle": "Ru–O 2.93 Å", "log10_prefactor": 13.2}, {"step": "Ru(acac)* → Ru(CH3C(O)CHC(CH2)O)* + H*", "rev-vdW-DF2": [-0.56, 0.2, 11.9, 12.1, 12.2], "r²SCAN+rVV10": [-0.67, 0.14, 12.6, 12.7, 12.7], "optB88-vdW": [-0.4, 0.34, 10.5, 10.9, 11.2], "RPBE": [-0.41, 0.31, 10.8, 11.1, 11.4], "bonds_at_the_saddle": "C–H 1.49 Å", "log10_prefactor": 13.9}, {"step": "Ru(CH3C(O)CHC(CH2)O)* → Ru* + CH3C(O)CHC(CH2)O*", "rev-vdW-DF2": [-0.29, 0.74, 5.7, 7.0, 7.9], "r²SCAN+rVV10": [-0.27, 0.74, 5.7, 7.0, 7.9], "optB88-vdW": [-0.32, 0.74, 5.8, 7.1, 8.0], "RPBE": [-0.18, 0.8, 5.1, 6.5, 7.5], "bonds_at_the_saddle": "Ru–O 2.81 Å", "log10_prefactor": 13.5}, {"step": "CH3C(O)CHC(CH2)O* → CH2C(O)CHC(CH2)O* + H*", "times": "2", "rev-vdW-DF2": [-0.51, 0.26, 11.1, 11.4, 11.6], "r²SCAN+rVV10": [-0.65, 0.2, 11.8, 12.0, 12.1], "optB88-vdW": [-0.42, 0.36, 10.1, 10.6, 10.9], "RPBE": [-0.29, 0.44, 9.2, 9.8, 10.3], "bonds_at_the_saddle": "C–H 1.43 Å", "log10_prefactor": 13.7}, {"step": "CH2C(O)CHC(CH2)O* → CH2C(O)CHC(CH)O* + H*", "times": "2", "rev-vdW-DF2": [0.13, 0.85, 5.8, 7.1, 8.1], "r²SCAN+rVV10": [0.07, 0.87, 5.7, 7.0, 8.0], "optB88-vdW": [0.28, 0.98, 4.5, 6.0, 7.1], "RPBE": [0.34, 1.03, 3.9, 5.5, 6.7], "bonds_at_the_saddle": "C–H 1.60 Å", "log10_prefactor": 14.6}, {"step": "CH2C(O)CHC(CH)O* → CH2C(O)CHC(C)O* + H*", "times": "2", "rev-vdW-DF2": [-0.41, 0.46, 9.4, 10.2, 10.7], "r²SCAN+rVV10": [-0.53, 0.46, 9.4, 10.1, 10.6], "optB88-vdW": [-0.31, 0.49, 9.1, 9.9, 10.4], "RPBE": [-0.37, 0.21, 12.1, 12.3, 12.5], "bonds_at_the_saddle": "C–H 1.53 Å", "log10_prefactor": 14.2}, {"step": "CH2C(O)CHC(C)O* → CH2C(CH)O* + CCO*", "times": "2", "rev-vdW-DF2": [0.07, 1.1, 3.1, 5.1, 6.5], "r²SCAN+rVV10": [0.18, 1.29, 1.1, 3.4, 5.1], "optB88-vdW": [-0.02, 1.06, 3.5, 5.4, 6.8], "RPBE": [-0.39, 0.83, 6.0, 7.5, 8.6], "bonds_at_the_saddle": "C–C 2.11 Å", "log10_prefactor": 14.8}, {"step": "CH2C(CH)O* → CH2C(C)O* + H*", "times": "2", "rev-vdW-DF2": [-0.49, 0.4, 10.2, 10.8, 11.2], "r²SCAN+rVV10": [-0.64, 0.34, 10.8, 11.3, 11.6], "optB88-vdW": [-0.34, 0.51, 9.0, 9.8, 10.3], "RPBE": [-0.38, 0.38, 10.4, 11.0, 11.4], "bonds_at_the_saddle": "C–H 1.48 Å", "log10_prefactor": 14.3}, {"step": "CH2C(C)O* → CCO* + CH2*", "times": "2", "rev-vdW-DF2": [-0.26, 0.67, 7.8, 9.0, 9.8], "r²SCAN+rVV10": [-0.2, 0.8, 6.5, 7.8, 8.8], "optB88-vdW": [-0.26, 0.69, 7.6, 8.8, 9.6], "RPBE": [-0.56, 0.44, 10.3, 11.0, 11.5], "bonds_at_the_saddle": "C–C 1.96 Å", "log10_prefactor": 14.9}, {"step": "CH2* → CH* + H*", "times": "2", "rev-vdW-DF2": [-0.92, 0.11, 12.5, 12.6, 12.7], "r²SCAN+rVV10": [-1.02, 0.1, 12.6, 12.7, 12.8], "optB88-vdW": [-0.86, 0.16, 12.0, 12.2, 12.3], "RPBE": [-0.84, 0.17, 11.9, 12.1, 12.2], "bonds_at_the_saddle": "C–H 1.45 Å", "log10_prefactor": 13.6}, {"step": "CH* → C* + H*", "times": "2", "rev-vdW-DF2": [-0.12, 0.9, 5.1, 6.6, 7.6], "r²SCAN+rVV10": [-0.23, 0.88, 5.3, 6.8, 7.8], "optB88-vdW": [-0.03, 1.01, 4.0, 5.7, 6.8], "RPBE": [-0.03, 0.97, 4.4, 6.0, 7.1], "bonds_at_the_saddle": "C–H 1.47 Å", "log10_prefactor": 14.5}, {"step": "CO* + C* → CCO*", "times": "2", "rev-vdW-DF2": [0.98, 1.47, -2.6, 0.1, 2.0], "r²SCAN+rVV10": [1.14, 1.59, -3.9, -0.9, 1.2], "optB88-vdW": [0.84, 1.46, -2.5, 0.2, 2.1], "RPBE": [0.78, 1.37, -1.5, 1.0, 2.8], "bonds_at_the_saddle": "C–C 1.67 Å", "log10_prefactor": 13.0}, {"step": "2 H* → H2*, with no saddle by assumption", "times": "7", "note": "Many starts of H2* fell apart as they relaxed on the learned potential PET-MAD, so the simulation lets it split and rejoin with no saddle, beside any path that has one. DFT didn't test that.", "reaction_energy_eV": {"rev-vdW-DF2": 0.81, "r²SCAN+rVV10": 0.92, "optB88-vdW": 0.74, "RPBE": 0.74}}, {"step": "H2* → H2(g)", "times": "7", "rev-vdW-DF2": [0.53, 0.53, 9.0, 9.9, 10.5], "r²SCAN+rVV10": [0.68, 0.68, 7.4, 8.6, 9.4], "optB88-vdW": [0.47, 0.47, 9.6, 10.4, 10.9], "RPBE": [0.32, 0.32, 11.3, 11.8, 12.1], "log10_prefactor": 14.6}, {"step": "Ru* → Ru(s)", "reaction_energy_eV": {"rev-vdW-DF2": -0.82, "r²SCAN+rVV10": -0.86, "optB88-vdW": -0.75, "RPBE": -0.7}}]}, {"dose": "O3", "sum": "25/3 O3(g) + 6 CCO* → 12 CO2(g) + 7 O*", "steps": [{"step": "O3(g) → 3 O*", "times": "25/3", "note": "No minimum was found for O3*, whose pieces stand for it.", "rev-vdW-DF2": [-10.74, 0.0, 5.1, 5.0, 5.0], "r²SCAN+rVV10": [-11.52, 0.0, 5.1, 5.0, 5.0], "optB88-vdW": [-10.78, 0.0, 5.1, 5.0, 5.0], "RPBE": [-9.54, 0.0, 5.1, 5.0, 5.0]}, {"step": "CCO* → CO* + C*", "times": "6", "rev-vdW-DF2": [-0.98, 0.49, 8.1, 8.9, 9.5], "r²SCAN+rVV10": [-1.14, 0.44, 8.6, 9.3, 9.8], "optB88-vdW": [-0.84, 0.61, 6.8, 7.8, 8.6], "RPBE": [-0.78, 0.59, 7.0, 8.0, 8.7], "bonds_at_the_saddle": "C–C 1.67 Å", "log10_prefactor": 13.2}, {"step": "C* + O* → CO*", "times": "6", "rev-vdW-DF2": [0.78, 2.29, -10.9, -6.7, -3.7], "r²SCAN+rVV10": [0.95, 2.45, -12.6, -8.1, -4.9], "optB88-vdW": [0.69, 2.28, -10.8, -6.6, -3.6], "RPBE": [0.52, 2.25, -10.5, -6.4, -3.4], "bonds_at_the_saddle": "C–O 1.76 Å", "log10_prefactor": 13.4}, {"step": "CO* + O* → CO2*", "times": "12", "rev-vdW-DF2": [1.28, 1.52, -3.3, -0.5, 1.5], "r²SCAN+rVV10": [1.24, 1.58, -4.0, -1.0, 1.0], "optB88-vdW": [1.27, 1.46, -2.7, 0.1, 2.0], "RPBE": [1.4, 1.51, -3.2, -0.4, 1.6], "bonds_at_the_saddle": "C–O 1.68 Å", "log10_prefactor": 12.9}, {"step": "CO2* → CO2(g)", "times": "12", "rev-vdW-DF2": [0.86, 0.86, 7.4, 9.0, 10.1], "r²SCAN+rVV10": [1.14, 1.14, 4.4, 6.5, 8.0], "optB88-vdW": [0.79, 0.79, 8.1, 9.6, 10.6], "RPBE": [-0.15, 0.0, 13.0, 13.1, 13.1], "log10_prefactor": 16.5}]}, {"dose": "H2", "sum": "7 H2(g) + 7 O* → 7 H2O(g)", "steps": [{"step": "H2(g) → H2*", "times": "7", "rev-vdW-DF2": [-0.53, 0.0, 5.8, 5.7, 5.7], "r²SCAN+rVV10": [-0.68, 0.0, 5.8, 5.7, 5.7], "optB88-vdW": [-0.47, 0.0, 5.8, 5.7, 5.7], "RPBE": [-0.32, 0.0, 5.8, 5.7, 5.7]}, {"step": "H2* → 2 H*, with no saddle by assumption", "times": "7", "note": "Many starts of H2* fell apart as they relaxed on the learned potential PET-MAD, so the simulation lets it split and rejoin with no saddle, beside any path that has one. DFT didn't test that.", "reaction_energy_eV": {"rev-vdW-DF2": -0.81, "r²SCAN+rVV10": -0.92, "optB88-vdW": -0.74, "RPBE": -0.74}}, {"step": "H* + O* → OH*", "times": "14", "rev-vdW-DF2": [0.59, 1.33, -0.3, 2.1, 3.8], "r²SCAN+rVV10": [0.61, 1.43, -1.4, 1.2, 3.0], "optB88-vdW": [0.55, 1.32, -0.2, 2.1, 3.8], "RPBE": [0.6, 1.34, -0.4, 2.0, 3.7], "bonds_at_the_saddle": "O–H 1.35 Å", "log10_prefactor": 13.8}, {"step": "2 OH* → H2O* + O*", "times": "7", "rev-vdW-DF2": [0.23, 0.61, 6.4, 7.5, 8.3], "r²SCAN+rVV10": [0.36, 0.72, 5.2, 6.5, 7.4], "optB88-vdW": [0.21, 0.56, 6.9, 7.9, 8.6], "RPBE": [-0.07, 0.46, 8.0, 8.8, 9.4], "bonds_at_the_saddle": "O–H 1.05 Å, H–O 1.48 Å", "log10_prefactor": 12.8}, {"step": "H2O* → H2O(g)", "times": "7", "rev-vdW-DF2": [0.65, 0.65, 8.6, 9.6, 10.3], "r²SCAN+rVV10": [0.78, 0.78, 7.3, 8.5, 9.4], "optB88-vdW": [0.66, 0.66, 8.5, 9.6, 10.2], "RPBE": [0.26, 0.26, 12.8, 13.1, 13.1], "log10_prefactor": 15.4}]}]}, "competing_reactions": {"fastest_steps_of_each_reactant_and_ligand": {"Ru(acac)2(CO)2*": [{"step": "Ru(acac)2(CO)2* → Ru(CH3C(O)CHC(CH2)O)(acac)(CO)2* + H*", "values": "as above"}, {"step": "Ru(acac)2(CO)2* → Ru(acac)2(CO)* + CO*", "rev-vdW-DF2": [-0.97, 0.15, 11.3, 11.7, 12.0], "r²SCAN+rVV10": [-0.94, 0.17, 11.0, 11.5, 11.8], "optB88-vdW": [-0.93, 0.08, 12.1, 12.3, 12.5], "RPBE": [-1.01, 0.06, 12.2, 12.4, 12.6], "bonds_at_the_saddle": "Ru–C 2.79 Å", "log10_prefactor": 13.0}, {"step": "Ru(acac)2(CO)2* → Ru(acac)(CO)2* + acac*", "rev-vdW-DF2": [-1.28, 0.17, 10.9, 11.3, 11.5], "r²SCAN+rVV10": [-1.23, 0.25, 10.1, 10.6, 10.9], "optB88-vdW": [-1.22, 0.15, 11.2, 11.5, 11.7], "RPBE": [-1.61, 0.06, 12.1, 12.2, 12.3], "bonds_at_the_saddle": "Ru–O 2.54 Å", "log10_prefactor": 12.8}, {"step": "Ru(acac)2(CO)2* → Ru(acac)2(CO)2(g)", "rev-vdW-DF2": [4.57, 4.57, -27.9, -19.1, -13.0], "r²SCAN+rVV10": [5.49, 5.49, -37.8, -27.3, -19.9], "optB88-vdW": [4.29, 4.29, -25.0, -16.7, -11.0], "RPBE": [0.22, 0.22, 13.0, 13.1, 13.1], "log10_prefactor": 21.0}], "H2*": [{"step": "H2* → 2 H*", "rev-vdW-DF2": [-0.81, 0.03, 13.0, 13.1, 13.1], "r²SCAN+rVV10": [-0.92, 0.02, 13.0, 13.1, 13.1], "optB88-vdW": [-0.74, 0.05, 12.9, 12.9, 12.9], "RPBE": [-0.74, 0.04, 13.0, 13.0, 13.0], "bonds_at_the_saddle": "H–H 1.07 Å", "log10_prefactor": 13.3}, {"step": "H2* → H2(g)", "values": "as above"}], "acac*": [{"step": "acac* → CH3C(O)CHC(CH2)O* + H*", "rev-vdW-DF2": [-0.56, 0.14, 12.3, 12.4, 12.5], "r²SCAN+rVV10": [-0.64, 0.14, 12.3, 12.4, 12.5], "optB88-vdW": [-0.55, 0.17, 11.9, 12.1, 12.3], "RPBE": [-0.52, 0.17, 12.0, 12.2, 12.3], "bonds_at_the_saddle": "C–H 1.50 Å", "log10_prefactor": 13.7}, {"step": "acac* + O* → CH3C(O)CHC(CH2)O* + OH*", "rev-vdW-DF2": [0.03, 1.13, 2.1, 4.0, 5.4], "r²SCAN+rVV10": [-0.03, 1.2, 1.4, 3.4, 4.9], "optB88-vdW": [0.0, 1.15, 1.9, 3.8, 5.2], "RPBE": [0.08, 1.19, 1.4, 3.5, 4.9], "bonds_at_the_saddle": "C–H 1.41 Å, H–O 1.35 Å", "log10_prefactor": 14.0}], "CO*": [{"step": "CO* → C* + O*", "rev-vdW-DF2": [-0.78, 1.51, -3.3, -0.5, 1.4], "r²SCAN+rVV10": [-0.95, 1.5, -3.2, -0.5, 1.4], "optB88-vdW": [-0.69, 1.59, -4.1, -1.3, 0.8], "RPBE": [-0.52, 1.73, -5.6, -2.5, -0.3], "bonds_at_the_saddle": "C–O 1.76 Å", "log10_prefactor": 12.7}, {"step": "CO* → CO(g)", "rev-vdW-DF2": [2.19, 2.19, -6.9, -2.9, -0.2], "r²SCAN+rVV10": [2.37, 2.37, -8.8, -4.5, -1.5], "optB88-vdW": [2.07, 2.07, -5.6, -1.8, 0.7], "RPBE": [1.63, 1.63, -0.9, 2.0, 4.0], "log10_prefactor": 16.3}]}, "the_precursor_alone": {"about": "One dose and purge of the precursor on the clean face at 400 °C, in rev-vdW-DF2's simulation.", "gases_given_off_less_taken_up_per_nm2": {"H2(g)": 16, "CO(g)": 15, "Ru(acac)2(CO)2(g)": -2.6, "CO2(g)": 0.17}, "left_on_each_nm2": {"CHCC*": 4.9, "C2*": 0.35, "C*": 0.14}, "one_of_its_routes": "Ru(acac)2(CO)2(g) → Ru(s) + 2 CHCC* + 6 CO(g) + 6 H2(g)", "steps": [{"step": "Ru(acac)2(CO)2(g) → Ru(acac)2(CO)2*", "values": "as above"}, {"step": "Ru(acac)2(CO)2* → Ru(CH3C(O)CHC(CH2)O)(acac)(CO)2* + H*", "values": "as above"}, {"step": "Ru(CH3C(O)CHC(CH2)O)(acac)(CO)2* → Ru(acac)(CO)2* + CH3C(O)CHC(CH2)O*", "values": "as above"}, {"step": "Ru(acac)(CO)2* → Ru(acac)(CO)* + CO*", "values": "as above"}, {"step": "Ru(acac)(CO)* → Ru(acac)* + CO*", "values": "as above"}, {"step": "Ru(acac)* → Ru(CH3C(O)CHC(CH2)O)* + H*", "values": "as above"}, {"step": "Ru(CH3C(O)CHC(CH2)O)* → Ru* + CH3C(O)CHC(CH2)O*", "values": "as above"}, {"step": "CH3C(O)CHC(CH2)O* → CH2C(O)CHC(CH2)O* + H*", "times": "2", "values": "as above"}, {"step": "CH2C(O)CHC(CH2)O* → CH2C(O)CHC(CH)O* + H*", "times": "2", "values": "as above"}, {"step": "CH2C(O)CHC(CH)O* → CH2C(O)CHC(C)O* + H*", "times": "2", "values": "as above"}, {"step": "CH2C(O)CHC(C)O* → CH2C(CH)O* + CCO*", "times": "2", "values": "as above"}, {"step": "CH2C(CH)O* → CH2C(C)O* + H*", "times": "2", "values": "as above"}, {"step": "CH2C(C)O* → CCO* + CH2*", "times": "2", "values": "as above"}, {"step": "CCO* → CO* + C*", "times": "4", "values": "as above"}, {"step": "CO* → CO(g)", "times": "6", "values": "as above"}, {"step": "CH2* → CH* + H*", "times": "2", "values": "as above"}, {"step": "CH* + C* → CHC*", "times": "2", "rev-vdW-DF2": [1.05, 1.58, -3.8, -0.8, 1.3], "r²SCAN+rVV10": [1.2, 1.72, -5.2, -2.0, 0.2], "optB88-vdW": [0.97, 1.55, -3.5, -0.6, 1.4], "RPBE": [0.96, 1.52, -3.1, -0.3, 1.7], "bonds_at_the_saddle": "C–C 1.92 Å", "log10_prefactor": 13.1}, {"step": "CHC* + C* → CHCC*", "times": "2", "rev-vdW-DF2": [0.85, 1.76, -5.8, -2.5, -0.2], "r²SCAN+rVV10": [0.99, 1.86, -6.8, -3.3, -0.9], "optB88-vdW": [0.73, 1.76, -5.8, -2.5, -0.2], "RPBE": [0.79, 1.75, -5.6, -2.3, -0.1], "bonds_at_the_saddle": "C–C 1.82 Å", "log10_prefactor": 13.0}, {"step": "2 H* → H2*, with no saddle by assumption", "times": "6", "values": "as above"}, {"step": "H2* → H2(g)", "times": "6", "values": "as above"}, {"step": "Ru* → Ru(s)", "values": "as above"}]}, "by_thermodynamics": {"about": "Each reactant's most favourable overall reaction by itself or with the film, whatever its rate, among the calculated solids and this network's gases, by rev-vdW-DF2's free energy at 300 °C.", "Ru(acac)2(CO)2": {"reaction": "Ru(acac)2(CO)2(g) → Ru(s) + 11/2 C(s) + 3 CO2(g) + 7/2 CH4(g)", "electronic energy, and free energy at 200, 300 and 400 °C with each gas at 1 bar, in eV": {"rev-vdW-DF2": [-3.04, -6.67, -7.35, -8.02], "r²SCAN+rVV10": [-2.85, -6.47, -7.16, -7.82], "optB88-vdW": [-2.87, -6.49, -7.18, -7.85], "RPBE": [-3.36, -6.99, -7.67, -8.34]}, "agreement": "The functionals agree on the sign at 300 °C, where they differ by up to 0.51 eV, or 7% of its mean size."}, "O3": {"reaction": "3/2 Ru(s) + O3(g) → 3/2 RuO2(s)", "electronic energy, and free energy at 200, 300 and 400 °C with each gas at 1 bar, in eV": {"rev-vdW-DF2": [-6.59, -5.51, -5.3, -5.09], "r²SCAN+rVV10": [-7.4, -6.32, -6.11, -5.9], "optB88-vdW": [-7.05, -5.96, -5.75, -5.54], "RPBE": [-5.23, -4.15, -3.94, -3.73]}, "agreement": "The functionals agree on the sign at 300 °C, where they differ by up to 2.17 eV, or 41% of its mean size."}, "H2": "none"}, "decomposition_in_the_gas": {"method": "Single points in Gaussian bases in our DFT code, on PBE0-D3(BJ) structures, for the single steps that a search with the learned potential OrbMol-v2 found likeliest. Saddles have transition-state theory's rates, and bonds that break without one a ceiling, from rejoining at every collision. The rates are for 10 Pa of the vapour in 100 Pa of N2, and are forward ones alone, so less is lost where the products rejoin. Surfaces, chains and routes of several steps aren't counted, and can be far faster. Against 5 measured rates of silanes' and aluminium alkyls' eliminations at high pressure, the rates were off by a mean factor of 18.1 in ωB97M-V, 19.8 in PBE0-D3(BJ) and 86.0 in r²SCAN-D4. As free-energy barriers, in ωB97M-V, 8 differences between them of over 0.2 eV (0.68 on average) were 29% off, and 100% had the right sign. So ωB97M-V missed our pass mark (tenfold, with differences under 50% off and 85% right in sign). No transition metal's rate was checked, nor the slowing at low pressure. These rates aren't in the simulation.", "Ru(acac)2(CO)2": {"fastest_at_400_°C": "Ru(acac)2(CO)2 → Ru(acac)2(CO) + CO", "log10 of a ceiling on the calculated channels' forward rate per second at 200, 300 and 400 °C": {"ωB97M-V": [0.8, 3.8, 5.8], "PBE0-D3(BJ)": [-1.2, 2.2, 4.5], "r²SCAN-D4": [-3.8, 0.0, 2.6], "ωB97M(2)": [-1.1, 2.2, 4.6], "CCSD(T)": [-0.4, 2.8, 5.1]}}, "O3": {"fastest_at_400_°C": "O3 → O2 + O", "log10 of a ceiling on the calculated channels' forward rate per second at 200, 300 and 400 °C": {"ωB97M-V": [0.5, 1.8, 2.7], "PBE0-D3(BJ)": [0.5, 1.8, 2.7], "r²SCAN-D4": [-1.4, 0.2, 1.4], "ωB97M(2)": [0.3, 1.6, 2.5], "CCSD(T)": [-1.6, 0.1, 1.3]}}, "H2": {"fastest_at_400_°C": "H2 → 2 H", "log10 of a ceiling on the calculated channels' forward rate per second at 200, 300 and 400 °C": {"ωB97M-V": [-39.8, -31.6, -25.8], "PBE0-D3(BJ)": [-38.0, -30.1, -24.5], "r²SCAN-D4": [-39.4, -31.3, -25.6], "ωB97M(2)": [-39.8, -31.6, -25.8], "CCSD(T)": [-40.2, -31.9, -26.1]}}}}, "simulated_growth": {"about": "Simulated every 25 °C. Growth is the metal's atoms a nm² in the last cycle, and counts from 0.15. It's unlimited, as in chemical vapour deposition, if it's over 30 or if a dose of the precursor by itself still deposits over a quarter as much after 200 to 1,900 s of it, on the shared steps, which lack any traps or routes that this cycle's add. That deposit may then still be changing, by tenfold or more. What one reactant deposits otherwise is named at about that share, and etching is a net loss of the metal. Such rates assume an endless supply of gas. Self-limited growth needn't be saturated, since the cycle may clear the residues that stop a reactant by itself. A window is where growth is self-limited, the metal's share of the deposit is within 9 at.% of the film's, the precursor doesn't go on depositing with its residues, and no foreign solid is named. One is named only if it's favoured at the end of every dose (in unlimited growth, of the precursor's), among the elements and the incomplete set of compounds, nearly all binary, that were calculated. The face also has to hold over one atom a nm² of each of its foreign elements, even if only in whole ligands, so a solid may be favoured within a window too. Of several, the one that gains most for each of its atoms is named, though another may be more stable. All four functionals put every checked deposition from a halide, a carbonyl or RuO4 too far uphill, by about half of its enthalpy's mean size, so a lack of growth, or etching, may be false even where they agree.", "doubt": "As the precursor lands, a ligand already lets go of much of its hold on the metal, so its binding includes that, and its first barriers aren't those of the whole molecule. Whether a search finds such a form is partly chance, and can make similar precursors' binding differ by over 2 eV. The precursor's carbon has no sink in the model's main runs, so any that stays shuts the face, and limits the growth by assumption. A lack of deposition by the precursor alone, or a window's upper end, is therefore no sign that it's stable. In the other limit, if its carbon can also become graphite with no barrier, which may be too easy, the precursor alone first goes on depositing at 150 °C in rev-vdW-DF2. Only bare C atoms and chains become graphite, so any other fragments can jam the face, and delay that by over 100 K. RuO3 leaves as fast as its vapour pressure in the model allows at 650 °C in r²SCAN+rVV10. That rate is an upper bound, and the pressure can be several powers of ten off, so any etching, onset or end of growth there is unsure. Up to 400 °C the film is etched as RuO4 in only some functionals (325 to 400 °C in RPBE), so that may be their error. Near or below the simulated amounts of O*, DFT's layers rebuild the face or react, so their saturation is unsure, and a real face may go on reacting.", "rev-vdW-DF2": {"outcomes": {"50 to 600 °C": "self-limited growth", "625 °C": "no growth of Ru", "650 °C": "etching"}, "°C": [100, 150, 200, 250, 300, 350, 400], "Ru in a cycle": [1.3, 1.6, 1.6, 1.9, 2.4, 2.6, 2.8], "Ru from the precursor alone, with no sink for its carbon": [0, 0, 0.011, 0, 0, 0, 0], "Ru from the precursor alone, if its residues can form solids, and its carbon graphite, with no barrier": [0.0051, 1.1, 3.8, 66, 1000, 5700, 28000], "C left in broken ligands by its first dose": [14, 19, 19, 17, 16, 16, 16]}, "r²SCAN+rVV10": {"outcomes": {"50 °C": "no growth of Ru, with solid C favoured", "75 to 650 °C": "self-limited growth"}, "°C": [100, 150, 200, 250, 300, 350, 400], "Ru in a cycle": [1.2, 1.5, 1.7, 1.7, 2.1, 2.2, 2.5], "Ru from the precursor alone, with no sink for its carbon": [0, 0, 0, 0, 0, 0, 0], "Ru from the precursor alone, if its residues can form solids, and its carbon graphite, with no barrier": [0, 0.086, 2.6, 11, 190, 2000, 11000], "C left in broken ligands by its first dose": [13, 19, 19, 18, 15, 16, 16], "at_50_°C_where_the_cycles_give_no_growth": {"left_on_each_nm2": {"H*": 13, "O*": 8.8, "CH3C(O)2CHC(C)O*": 2.9, "CCO*": 0.21}, "most_limiting_step": "The face is still slowly filling with C, of which the doses remove less than they bring."}}, "optB88-vdW": {"outcomes": {"50 to 600 °C": "self-limited growth", "625 to 650 °C": "etching"}, "°C": [100, 150, 200, 250, 300, 350, 400], "Ru in a cycle": [1.2, 1.6, 1.7, 1.9, 2.4, 2.5, 2.9], "Ru from the precursor alone, with no sink for its carbon": [0, 0, 0.011, 0, 0, 0, 0], "Ru from the precursor alone, if its residues can form solids, and its carbon graphite, with no barrier": [0.0068, 1.5, 2.7, 20, 570, 2400, 12000], "C left in broken ligands by its first dose": [13, 18, 19, 16, 16, 16, 16]}, "RPBE": {"outcomes": {"50 to 275 °C": "no growth of Ru", "300 to 650 °C": "etching"}, "°C": [100, 150, 200, 250, 300, 350, 400], "Ru in a cycle": [0.04, 0.11, 0.094, 0.057, -0.19, -0.31, -0.45], "Ru from the precursor alone, with no sink for its carbon": [0, 0, 0, 0, 0, 0, 0], "Ru from the precursor alone, if its residues can form solids, and its carbon graphite, with no barrier": [0, 0, 0, 0, 0, 0, 0], "C left in broken ligands by its first dose": [0.86, 0.71, 0.56, 0.35, 0.21, 0.14, 0.094], "at_275_°C_where_the_cycles_give_no_growth": {"left_on_each_nm2": {"O*": 4.3}}}, "rev-vdW-DF2, if every adsorbate crowds every other": {"50 °C": "no growth of Ru, with solid RuO2 favoured", "75 to 275 °C": "no growth of Ru, with solid C favoured", "300 to 350 °C": "self-limited growth, with solid C favoured", "375 to 600 °C": "self-limited growth", "625 °C": "no growth of Ru", "650 °C": "etching"}}, "one_simulated_cycle": {"about": "Cycle 3 of rev-vdW-DF2's simulation at 225 °C, on each nm². Only the largest amounts are given.", "doses": [{"dose": "Ru(acac)2(CO)2", "gases_given_off_less_taken_up": {"H2(g)": 11, "CO(g)": 2.2, "Ru(acac)2(CO)2(g)": -1.7}, "left_after_its_purge": {"CCO*": 7.2, "O*": 4.6, "CHCC*": 1.1, "C*": 0.28}}, {"dose": "O3", "gases_given_off_less_taken_up": {"O2(g)": 26000000, "O3(g)": -17000000, "CO2(g)": 18, "H2O(g)": 0.54}, "left_after_its_purge": {"O*": 14}}, {"dose": "H2", "gases_given_off_less_taken_up": {"H2(g)": -10, "H2O(g)": 10}, "left_after_its_purge": {"O*": 4.0}}]}, "simulated_window_up_to_400_°C": {"rev-vdW-DF2": "50 to 400 °C", "r²SCAN+rVV10": "75 to 400 °C", "optB88-vdW": "50 to 400 °C", "RPBE": "none", "agreement": "The functionals disagree on whether there is one.", "rev-vdW-DF2, if every adsorbate crowds every other": "375 to 400 °C", "what the precursor's own deposition leaves of each window if its carbon can also become graphite with no barrier": {"rev-vdW-DF2": "50 to 125 °C", "r²SCAN+rVV10": "75 to 150 °C", "optB88-vdW": "50 to 125 °C"}, "caveat": "Within rev-vdW-DF2's window, a long dose of the precursor by itself favours solid C. It might go on decomposing on that solid, which the model can't show, so a real window may end far lower.", "solids_within_a_cycle": "At 225 °C rev-vdW-DF2 favours solid C after Ru(acac)2(CO)2, by 0.67 eV an atom; and RuO2 after O3, by 0.77 eV an atom. The model keeps such atoms on top, for another dose to remove, so a real film may be less pure, or that solid."}}